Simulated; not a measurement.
{"formula": "Mn2Se3S", "space_group": "Pm", "property": "lattice thermal conductivity", "of": {"temperature_K": 600}, "method": {"name": "the phonons' Boltzmann equation with three-phonon, four-phonon and isotope scattering but none by electrons or spins, and wave-like tunnelling between branches, on forces from r²SCAN+rVV10", "program": "The DFT code, phono3py 4.13 and FourPhonon 1.3, with our own scripts for the force constants", "known_error": "In our test on six metals, against the lattice's part in published calculations that have the electrons' scattering, three came within 15% and three were about 2 to 4 times too high, and four carbides and nitrides that we checked for their high values were 4 to 9 times too high."}, "notes": ["Se and S are ordered here on sites with like surroundings, over which a real sample may mix them at random. The conductivity is the ordered model's. Scattering by disorder is left out, so the disordered alloy's may be several times lower, above all where it mixes unlike masses.", "The conductivity is a mean over directions, for the perfect lattice as it is at 0 K, whether or not that survives to this temperature.", "The force constants were fitted to the forces in 244 randomly displaced supercells, without the long-range forces of Born charges, which need a gap.", "Across weak bonds the value is the least sure: in three layered crystals, other random supercells moved it by 11 to 24%, and the ratio of the best direction to the worst by up to 37%.", "The forces are those of the ferromagnetic state that was calculated, at 0 K. Heat that the spins carry is left out, and so is their scattering of phonons. That scattering would lower the lattice's part, above all where the spins are disordered.", "The strongest bonds set the cubic forces' share, which says little of a loosely held atom.", "The carriers' medians are weighted by the heat that each mode carries, and that of the free path needn't be the product of the other two. These medians follow whichever modes still carry the heat, so more scattering can raise them.", "The carriers' speed along a direction is only its part that way, and the figures that name no direction are of the mean.", "Branches are counted from the lowest at each wavevector.", "The phonons' mesh has 2,057 wavevectors, and a listed mode's share of the heat is that of all its equivalent wavevectors together. The modes nearest Γ also stand for the longer waves that the mesh misses, so their shares, and those of the lowest frequencies, depend on the mesh.", "Tunnelling between branches is in the conductivity, and is left out of the shares of the heat and of the medians.", "The grains' walls are taken to scatter every phonon. The values by axis within one grain include tunnelling.", "An element's sites are numbered in the order in which the structure lists them.", "The heat capacity and the diffusivity too are the vibrations' alone.", "The supercells' electrons are smeared by 0.2 eV, which weakens any anomaly that comes from the Fermi surface.", "Wavevectors q are in the reciprocal axes of the conventional cell.", "The remaining notes are on the crystal's structure and ground state.", "Without a U, r²SCAN+rVV10 can turn an insulating sulfide or selenide with moments into a metal, as r²SCAN did GaV₄S₈ in our tests, though most such metals had no gap in HSE06 either.", "r²SCAN+rVV10 can give a metal moments that are too large, or that the real one lacks, and can choose the wrong order.", "r²SCAN's large moments on Mn made several metals' volumes over 5% too large in our tests."], "structure": {"cell": {"a": 6.096, "b": 3.516, "c": 5.659, "beta": 89.89}, "sites": [["Mn", "1a", 0, 0, 0], ["Mn", "1b", 0.4875, 0.5, 0.0035], ["Se", "1a", 0.3278, 0, 0.2588], ["Se", "1a", 0.6595, 0, 0.7569], ["Se", "1b", 0.8257, 0.5, 0.2458], ["S", "1b", 0.1624, 0.5, 0.7825]], "relaxed_in": "r²SCAN+rVV10", "starting_structure": "a calculated one from the Open Quantum Materials Database"}, "values": {"conductivity_W_per_m_K": 7.3, "conductivity_by_axis_W_per_m_K": {"a": 9.6, "b": 11, "c": 0.89}, "isotopically_pure_conductivity_W_per_m_K": 7.4, "conductivity_in_100_nm_grains_W_per_m_K": 5.5, "conductivity_by_axis_within_one_100_nm_grain_W_per_m_K": {"a": 7.2, "b": 8.7, "c": 0.64}, "frequency_below_which_heat_is_carried_in_100_nm_grains_cm-1": {"50%": 73, "90%": 119}, "percent_of_heat_by_the_lowest_three_branches_in_100_nm_grains": 73, "lattice_thermal_diffusivity_mm2_per_s": 3.6, "isochoric_heat_capacity_MJ_per_m3_K": 2.01, "heat_carriers": {"median_free_path_nm": 24, "median_speed_km_per_s": 2.3, "median_lifetime_ps": 8.8, "percent_of_heat_capacity_that_carries_half_the_heat": 4.7}, "heat_carriers_along_the_best_direction": {"median_speed_km_per_s": 2.1, "median_lifetime_ps": 8.6, "percent_of_heat_capacity_that_carries_half_the_heat": 3.1}, "heat_carriers_along_the_worst_direction": {"median_speed_km_per_s": 0.88, "median_lifetime_ps": 15, "percent_of_heat_capacity_that_carries_half_the_heat": 0.5}, "frequency_below_which_heat_is_carried_cm-1": {"50%": 67, "90%": 115}, "percent_of_heat_by_frequency_cm-1": {"0 to 20": 5, "20 to 40": 18, "40 to 60": 20, "60 to 80": 22, "80 to 100": 17, "100 to 120": 10, "120 to 140": 5, "over 140": 3}, "percent_of_heat_by_branch": {"1": 22, "2": 25, "3": 30, "4": 8, "5": 7, "6": 4, "7 to 18": 3}, "modes_that_carry_the_most_heat": [{"branch": 3, "at": "q = (0, 1/17, 0)", "equivalent_wavevectors": 2, "frequency_cm-1": 26, "speed_km_per_s": 4.6, "lifetime_ps": 53, "percent_of_heat": 1.2}, {"branch": 3, "at": "q = (0, 1/17, 1/11)", "equivalent_wavevectors": 4, "frequency_cm-1": 28, "speed_km_per_s": 4.2, "lifetime_ps": 34, "percent_of_heat": 1.1}, {"branch": 3, "at": "q = (1/11, 0, 0)", "equivalent_wavevectors": 2, "frequency_cm-1": 23, "speed_km_per_s": 4.7, "lifetime_ps": 51, "percent_of_heat": 1.0}, {"branch": 3, "at": "q = (1/11, 0, −1/11)", "equivalent_wavevectors": 2, "frequency_cm-1": 25, "speed_km_per_s": 4.0, "lifetime_ps": 72, "percent_of_heat": 1.0}, {"branch": 3, "at": "q = (1/11, 1/17, 0)", "equivalent_wavevectors": 4, "frequency_cm-1": 35, "speed_km_per_s": 4.5, "lifetime_ps": 28, "percent_of_heat": 1.0}, {"branch": 3, "at": "q = (1/11, 1/17, 1/11)", "equivalent_wavevectors": 4, "frequency_cm-1": 35, "speed_km_per_s": 4.2, "lifetime_ps": 27, "percent_of_heat": 0.7}, {"branch": 3, "at": "q = (1/11, 1/17, −1/11)", "equivalent_wavevectors": 4, "frequency_cm-1": 37, "speed_km_per_s": 4.3, "lifetime_ps": 20, "percent_of_heat": 0.6}, {"branch": 3, "at": "q = (0, 0, 1/11)", "equivalent_wavevectors": 2, "frequency_cm-1": 13, "speed_km_per_s": 2.4, "lifetime_ps": 85, "percent_of_heat": 0.5}], "heat_capacity_weighted_anharmonic_linewidth_percent_of_frequency": 1.3, "cubic_forces_at_classical_thermal_displacements_percent_of_harmonic": 26, "four_phonon_percent_of_heat_carrying_phonons_scattering": 9, "tunnelling_percent_of_conductivity": 1}, "ground_state": {"method": "r²SCAN+rVV10", "program": "dft", "energy_above_hull_meV_per_atom": 4, "magnetic_order": "ferromagnetic"}, "notes_on_the_results": {"notes": ["In r²SCAN+rVV10 the crystal has no gap, or one of under 0.1 eV. Heat that electrons carry, which is most of a good metal's, is left out, and so is their scattering of phonons. In our test, InAs, InSb and black phosphorus, whose calculated gaps are under 0.1 eV, came within 13% of their measured conductivities. Cu, TiC and θ-TaN came within 15% of the lattice's part in published calculations that have that scattering, but W was 4 times as high. Al was about 2 to 3.5 times as high as published even without it. TiN, HfN, TaC and NbC, which were checked for their high values, were 4 to 9 times as high as published lattice parts.", "The conductivity would be 14% higher without four-phonon scattering, and 14% lower in the relaxation-time approximation.", "Our own correction for the longest sound waves, which phono3py's mesh samples poorly, gives 4% of the conductivity.", "By the fitted force constants, the lowest optical mode at Γ is 109 cm⁻¹, moving the atoms mostly along b, with 68% of its kinetic energy on Se (35% on Se3 and 18% on Se1) and 28% on Mn (18% on Mn1 and 10% on Mn2); and the lowest mode of the waves that double the cell, at q = (0, 0, 1/2), is 28 cm⁻¹, moving the atoms mostly along b, with 62% of its kinetic energy on Se (21% on Se1 and 20% on Se3) and 30% on Mn (15% on Mn2 and 15% on Mn1). Under 40 cm⁻¹ the fit can be off by tens of cm⁻¹, and can hide a weak instability. A mode can be low because its atoms are heavy, so these shares needn't show which atom is held most loosely.", "A separate calculation of its harmonic spectrum, by frozen waves, found no imaginary mode at its own wavevectors."]}, "run_times": {"this_property": ["Drawing of randomly displaced supercells: 2 s on 4 vCPUs (AMD EPYC).", "r²SCAN+rVV10 single point, 248 runs (spin-polarised): from 10 s (18 atoms, 48 k-points) to 1.8 min (30 atoms, 42 k-points) on 16 vCPUs, summing to 2.2 h.", "phono3py and FourPhonon, phonon Boltzmann transport with three-phonon scattering and randomly sampled four-phonon processes, after a fit of force constants to given forces (6 atoms, 2,057 three-phonon q-points): 5.8 min on 16 vCPUs (AMD EPYC).", "Together these used 37 vCPU-hours."]}}